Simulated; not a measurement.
{"film": "amorphous Ga–Zn oxide (Ga:Zn = 1:1)", "defect": "none", "method": "Plane-wave PAW DFT in VASP 6.6.1, with the potentials In_d, Ga_d_GW, Zn, O and H, at 450 eV, in a periodic amorphous cell of about 72 metal atoms, made self-consistent at the one k-point (¼, ¼, ¼). Each run begins with a rough one in PBEsol, which in a charged cell gives a BRMIX warning, as it starts from neutral atoms. Every run is a single point at a structure that r²SCAN relaxed in our DFT code, in a cell that a learned potential had quenched. r²SCAN and LAK are meta-GGAs, and HSE06 is a screened hybrid. A shift is a core electron's binding energy, as XPS sees it, less its element's mean in the perfect cell. An initial-state shift has no hole, and is that of the depth of r²SCAN's 1s level, for the metals too. A shift with the hole comes from the cost in total energy of taking an electron from one atom's O 1s, In 3d, Ga 2p or Zn 2p shell and out of the cell, while the valence electrons relax, without spin, and the atoms and the other core electrons are held. That cost less the 1s level's depth is set against its mean over eight O, or two atoms of that metal, drawn at random from the perfect cell, and the difference is added to the initial-state shift. So a cell's drawn atoms of one element have the same mean shift in every method, and the methods' agreement on the metals is partly by construction. The crystals were relaxed in r²SCAN in VASP, and then run likewise. In, Ga and Zn count as bonded to O within 2.65, 2.35 and 2.5 Å, and to H within 2.45, 2.2 and 2.25, and H to O within 1.3.", "film's_making": "The film is modelled by 8 cubic, periodic and stoichiometric cells of 162 atoms, with no surface and no hydrogen of their own. A learned potential cooled each from a melt, at 10 K/ps from 1,900 to 700 K, at no pressure. r²SCAN relaxed the cells to zero pressure, though a cube keeps a shear stress of about 1 GPa, and aged them: it put a vacancy (neutral, and +2) or a proton at each O, or a hydride beside each metal atom, relaxed, undid that and relaxed again, and kept any form that was over 0.04 eV lower with no O–O or metal–metal bond. A wider search can still find lower ones. A sputtered or ALD film isn't made so, and its structure may differ.", "known_errors": "An initial-state shift can have the wrong sign beside a defect: in our first 450 or so defects, r²SCAN's hole added 0.4 to 1.0 eV at a hydroxyl, and took 0.3 to 1.0 eV from a metal with trapped electrons, 0.2 ± 0.1 from a hydride's metal and 0.1 ± 0.2 from an O beside a vacancy. Beside a charged defect that was alone, with no free carriers, the shifts would be roughly 0.2 eV higher for each positive charge and lower for each negative one, which can be 100% of them, and that isn't added. The few drawn atoms leave the zero of the shifts with a hole unsure by about 0.04 eV, or 8% of a shift of 0.5 eV. In five defects' cells, a cutoff of 600 eV or four k-points moved r²SCAN's shifts by at most 0.01 eV, or 2% of their mean size. Between gases, such shifts were within about 5% of those of PySCF with all electrons, though each metal had only two or three gases. No larger cell was tried, and no second code has repeated a film.", "lab_check": "Against hydroxyls' measured O 1s shifts in eight crystalline hydroxides and oxyhydroxides, r²SCAN's were 14% (0.16 eV) off on average, mostly too small, which passes our bar of 25%. LAK's and HSE06's were 12% off. In amorphous InGaZnO₄, ZnGa₂O₄ and ZnAl₂O₄, seven separations of O 1s from a metal's line, less the same in that metal's own oxide, were 92% (0.23 eV) off in r²SCAN, which misses that bar, though the sources themselves scatter by 0.1 to 0.3 eV. The shifts of metal–metal bonds in GaSe and InSe had the right sign and were 33% too small, but are too few for a test. No shift at a vacancy or a hydride was checked.", "series": "XPS shifts: perfect cells of amorphous Ga–Zn oxide (Ga:Zn = 1:1)", "cell": {"name": "cell 3", "atoms": "Ga36 Zn36 O90", "side_Å": 12.71, "film's_density_g/cm³": 5.17}, "atoms": [{"line": "Ga 2p of atom 1", "neighbours": "O at 1.83, 1.93, 1.95, 1.95 and 2.12 Å; nearest metal Zn at 3.12 Å", "initial-state_shift_in_r²SCAN_eV": -0.15, "shift_with_the_hole_eV": {"r²SCAN": -0.14, "LAK": -0.14, "HSE06": -0.13}}, {"line": "Ga 2p of atom 6", "neighbours": "O at 1.81, 1.91, 1.92, 2.02 and 2.02 Å; nearest metal Zn at 2.82 Å", "initial-state_shift_in_r²SCAN_eV": -0.09, "shift_with_the_hole_eV": {"r²SCAN": -0.1, "LAK": -0.1, "HSE06": -0.11}}, {"line": "Zn 2p of atom 58", "neighbours": "O at 1.88, 1.93, 1.99 and 2.07 Å; nearest metal Zn at 2.63 Å", "initial-state_shift_in_r²SCAN_eV": 0.03, "shift_with_the_hole_eV": {"r²SCAN": 0.02, "LAK": 0.02, "HSE06": 0.01}}, {"line": "Zn 2p of atom 66", "neighbours": "O at 1.84, 1.90 and 1.97 Å; nearest metal Ga at 3.05 Å", "initial-state_shift_in_r²SCAN_eV": 0.62, "shift_with_the_hole_eV": {"r²SCAN": 0.63, "LAK": 0.63, "HSE06": 0.64}}, {"line": "O 1s of atom 72", "neighbours_(and_how_many_O_each_metal_has)": "Ga at 1.83 Å (4 O), Ga at 1.85 Å (4 O), Zn at 2.05 Å (4 O)", "initial-state_shift_in_r²SCAN_eV": -0.14, "shift_with_the_hole_eV": {"r²SCAN": -0.13, "LAK": -0.13, "HSE06": -0.13}}, {"line": "O 1s of atom 89", "neighbours_(and_how_many_O_each_metal_has)": "Ga at 1.83 Å (4 O), Zn at 1.97 Å (4 O), Zn at 2.07 Å (4 O), Zn at 2.31 Å (4 O)", "initial-state_shift_in_r²SCAN_eV": -0.08, "shift_with_the_hole_eV": {"r²SCAN": -0.25, "LAK": -0.26, "HSE06": -0.25}}, {"line": "O 1s of atom 102", "neighbours_(and_how_many_O_each_metal_has)": "Ga at 1.83 Å (4 O), Zn at 1.88 Å (3 O), Zn at 1.95 Å (4 O)", "initial-state_shift_in_r²SCAN_eV": -0.09, "shift_with_the_hole_eV": {"r²SCAN": -0.11, "LAK": -0.09, "HSE06": -0.1}}, {"line": "O 1s of atom 110", "neighbours_(and_how_many_O_each_metal_has)": "Ga at 1.92 Å (4 O), Ga at 1.92 Å (4 O), Zn at 2.04 Å (5 O), Zn at 2.08 Å (4 O)", "initial-state_shift_in_r²SCAN_eV": 0.51, "shift_with_the_hole_eV": {"r²SCAN": 0.39, "LAK": 0.39, "HSE06": 0.4}}, {"line": "O 1s of atom 122", "neighbours_(and_how_many_O_each_metal_has)": "Ga at 1.82 Å (4 O), Ga at 1.83 Å (4 O), Zn at 1.96 Å (4 O)", "initial-state_shift_in_r²SCAN_eV": -0.04, "shift_with_the_hole_eV": {"r²SCAN": 0.07, "LAK": 0.06, "HSE06": 0.07}}, {"line": "O 1s of atom 129", "neighbours_(and_how_many_O_each_metal_has)": "Ga at 1.81 Å (5 O), Ga at 1.84 Å (4 O), Zn at 2.06 Å (4 O)", "initial-state_shift_in_r²SCAN_eV": -0.57, "shift_with_the_hole_eV": {"r²SCAN": -0.5, "LAK": -0.49, "HSE06": -0.51}}, {"line": "O 1s of atom 136", "neighbours_(and_how_many_O_each_metal_has)": "Ga at 1.83 Å (4 O), Zn at 1.89 Å (4 O), Zn at 1.90 Å (4 O)", "initial-state_shift_in_r²SCAN_eV": -0.21, "shift_with_the_hole_eV": {"r²SCAN": -0.24, "LAK": -0.24, "HSE06": -0.24}}, {"line": "O 1s of atom 141", "neighbours_(and_how_many_O_each_metal_has)": "Ga at 1.79 Å (4 O), Ga at 1.81 Å (5 O), Zn at 2.03 Å (4 O)", "initial-state_shift_in_r²SCAN_eV": -0.81, "shift_with_the_hole_eV": {"r²SCAN": -0.67, "LAK": -0.69, "HSE06": -0.69}}], "initial-state_shifts_of_all_its_atoms_in_r²SCAN_eV": {"Ga": {"atoms": 36, "standard_deviation": 0.27, "least": -0.63, "most": 0.65, "mean_by_neighbours,_where_three_or_more_have_them": {"the 28 with 4 O": 0.01, "the 8 with 5 O": -0.03}}, "Zn": {"atoms": 36, "standard_deviation": 0.37, "least": -0.81, "most": 0.62, "mean_by_neighbours,_where_three_or_more_have_them": {"the 31 with 4 O": -0.04, "the 3 with 5 O": 0.02}}, "O": {"atoms": 90, "standard_deviation": 0.45, "least": -0.95, "most": 1.06, "mean_by_neighbours,_where_three_or_more_have_them": {"the 31 with Ga2Zn": -0.09, "the 11 with Ga2Zn2": 0.31, "the 8 with Ga3": 0.51, "the 4 with Ga3Zn": 0.49, "the 22 with GaZn2": -0.35, "the 10 with GaZn3": 0.22}}}, "mean_binding_energy_of_O_1s_less_a_metal_line's,_less_the_same_in_its_crystalline_oxide_eV": {"Ga 2p, against β-Ga₂O₃": {"r²SCAN": 0.0, "LAK": -0.01, "HSE06": -0.01}, "Zn 2p, against ZnO": {"r²SCAN": 0.03, "LAK": 0.06, "HSE06": 0.03}}, "mean_seconds_for_one_hole_on_16_vCPUs,_with_the_last_two_starting_from_r²SCAN's_orbitals": {"the start in PBEsol": 239, "r²SCAN": 312, "LAK": 317, "HSE06": 2625}, "run_times": ["r²SCAN ground state, with core levels and field gradients, in VASP (162 atoms): 385 s on 16 vCPUs (Intel Xeon).", "single points with a core hole in r²SCAN, then LAK, then HSE06, in VASP, 12 runs (162 atoms): 2,294 to 4,336 s each on 16 vCPUs (AMD EPYC, Intel Xeon).", "LAK ground state, with core levels and field gradients, in VASP (162 atoms): 584 s on 16 vCPUs (Intel Xeon).", "HSE06 ground state, with core levels and field gradients, in VASP (162 atoms): 3,230 s on 16 vCPUs (AMD EPYC)."]}